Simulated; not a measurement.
{"series": "Permittivity and gap: Ruddlesden–Popper Sr₂TiO₄, as a (001) film clamped to the lattice of an electrode", "what_changes": "the electrode", "about": "These values are gathered from the members' own records, and the series may have further members that aren't given here. A pair of members is compared in the methods that have both. The methods disagree on it if two put it in opposite orders, each by more than any stated margin, and it's otherwise too close to tell if one is within that margin. Signs are counted likewise. A percentage is null where the mean size is within the margin. Agreement between methods doesn't show that they're right.", "quantities": [{"quantity": "1000 over the static permittivity normal to the film", "methods_and_checks": ["DFT in VASP at 0 K, in small ordered cells, from structures that the learned potential PET-MAD proposed. Each functional has its own relaxations. A ferroelectric cell's permittivity is that of one frozen domain. So a dopant or strain that makes it more polar can lower it here, and yet raise it at room temperature, by bringing the Curie point nearer. No such permittivity has a check against measurements. Of the checks against measurements that bear on such cells, r²SCAN+rVV10 passed 2 and missed 3, as the members' records say."], "members": [{"member": "LaNiO₃", "r²SCAN+rVV10": 46.6, "PBEsol": 43.2}, {"member": "SrMoO₃", "note": "By formal charges, its ions' shifts give a polarisation in µC/cm² of 5.1 in r²SCAN+rVV10, 7.9 in PBEsol and 3 in the LDA. Its own record lists a doubt.", "r²SCAN+rVV10": 58.8, "PBEsol": 56.1}, {"member": "SrRuO₃", "r²SCAN+rVV10": 55.4, "PBEsol": 52.4}, {"member": "SrVO₃", "r²SCAN+rVV10": 47.9, "PBEsol": 44.9}], "agreement": {"margin": 0.6, "all methods": {"on_each_member's_sign": {"agree": 4, "disagree": 0}, "on_each_pair's_order": {"agree": 6, "disagree": 0}}, "PBEsol against r²SCAN+rVV10": {"on_each_member's_sign": {"agree": 4, "disagree": 0}, "on_each_pair's_order": {"agree": 6, "disagree": 0}, "mean_difference": -3.02, "mean_absolute_difference_as_percent_of_the_mean_size": 5.8, "mean_absolute_difference_in_changes_between_members_as_percent_of_their_mean_size": 4.8}}}, {"quantity": "1000 over the mean static permittivity"}, {"quantity": "the permittivity between fields of ±1 MV/cm normal to the film", "methods_and_checks": ["DFT in VASP at 0 K, in small ordered cells, from structures that the learned potential PET-MAD proposed. Each functional has its own relaxations. Of the checks against measurements that bear on such cells, r²SCAN+rVV10 passed none and missed 1, as the members' records say."], "members": [{"member": "LaNiO₃", "r²SCAN+rVV10": 21.6, "PBEsol": 23.2}, {"member": "SrMoO₃", "note": "Its own record lists a doubt.", "r²SCAN+rVV10": 17.1, "PBEsol": 17.9}, {"member": "SrRuO₃", "r²SCAN+rVV10": 18.0, "PBEsol": 19.1}, {"member": "SrVO₃", "r²SCAN+rVV10": 20.8, "PBEsol": 22.2}], "agreement": {"margin": 0.6, "all methods": {"on_each_member's_sign": {"agree": 4, "disagree": 0}, "on_each_pair's_order": {"agree": 6, "disagree": 0}}, "PBEsol against r²SCAN+rVV10": {"on_each_member's_sign": {"agree": 4, "disagree": 0}, "on_each_pair's_order": {"agree": 6, "disagree": 0}, "mean_difference": 1.22, "mean_absolute_difference_as_percent_of_the_mean_size": 6.3, "mean_absolute_difference_in_changes_between_members_as_percent_of_their_mean_size": 16.6}}}, {"quantity": "the gap, in eV", "methods_and_checks": ["DFT in VASP at 0 K, in small ordered cells, from structures that the learned potential PET-MAD proposed. Each functional has its own relaxations, but for the hybrids and any G₀W₀, which are on the r²SCAN+rVV10 structures. Of the checks against measurements that bear on such cells, HSE06 passed 1 and missed none, as the members' records say."], "members": [{"member": "LaNiO₃", "r²SCAN+rVV10": 2.55, "PBEsol": 2.12, "HSE06": 3.67, "dielectric-dependent hybrid": 3.93}, {"member": "SrMoO₃", "note": "Its own record lists a doubt.", "r²SCAN+rVV10": 2.33, "PBEsol": 1.95, "HSE06": 3.46, "dielectric-dependent hybrid": 3.75, "G₀W₀": 4.11}, {"member": "SrRuO₃", "r²SCAN+rVV10": 2.38, "PBEsol": 1.95, "HSE06": 3.5, "dielectric-dependent hybrid": 3.77}, {"member": "SrVO₃", "r²SCAN+rVV10": 2.53, "PBEsol": 2.1, "HSE06": 3.65, "dielectric-dependent hybrid": 3.91}], "agreement": {"margin": 0.02, "all methods": {"on_each_member's_sign": {"agree": 4, "disagree": 0}, "on_each_pair's_order": {"agree": 4, "disagree": 0, "too_close_to_tell": 2}}, "PBEsol against r²SCAN+rVV10": {"on_each_member's_sign": {"agree": 4, "disagree": 0}, "on_each_pair's_order": {"agree": 4, "disagree": 0, "too_close_to_tell": 2}, "mean_difference": -0.417, "mean_absolute_difference_as_percent_of_the_mean_size": 17.1, "mean_absolute_difference_in_changes_between_members_as_percent_of_their_mean_size": 18.5}, "HSE06 against r²SCAN+rVV10": {"on_each_member's_sign": {"agree": 4, "disagree": 0}, "on_each_pair's_order": {"agree": 5, "disagree": 0, "too_close_to_tell": 1}, "mean_difference": 1.12, "mean_absolute_difference_as_percent_of_the_mean_size": 45.9, "mean_absolute_difference_in_changes_between_members_as_percent_of_their_mean_size": 3.7}, "dielectric-dependent hybrid against r²SCAN+rVV10": {"on_each_member's_sign": {"agree": 4, "disagree": 0}, "on_each_pair's_order": {"agree": 4, "disagree": 0, "too_close_to_tell": 2}, "mean_difference": 1.39, "mean_absolute_difference_as_percent_of_the_mean_size": 56.9, "mean_absolute_difference_in_changes_between_members_as_percent_of_their_mean_size": 16.0}}}]}